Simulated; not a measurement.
{"material": "amorphous Nb₀.₈Y₀.₂O₂.₃ on 4H-SiC", "family": "amorphous insulators on GaN and silicon carbide", "design": {"channel": "4H-SiC", "host": "Nb", "guest": "Y", "share": 0.2, "nitrogen": 0}, "what": "one cell of amorphous Nb₀.₈Y₀.₂O₂.₃", "formula": "Nb24Y6O69", "method": "Quenched from the melt with the learned potential PET-MAD, which also gave the vibrations, and relaxed with its cell in r²SCAN (our DFT code). The gap with vibrations is from one snapshot, so its difference from the gap at rest is noisy. A gap is at Γ. It passes over one filled level for every 20 anions, and up to as many empty ones that are spread over fewer than ten atoms. The number of empty levels that are passed over is 1 in r²SCAN, 1 in HSE06, and in dielectric-dependent PBE0 0 at rest and 2 in the snapshot. So those four gaps may not all end on the same level. With no empty level passed over in each, and the same filled ones, the gaps would be 3.53, 4.56, 5.33 and 5.19 eV. Our DFT code is version 0.2.0, and VASP is version 6.6.1, in our patched build r10. PET-MAD gives forces in two ways, as the gradient of its energy and by a quicker direct prediction, which needn't agree with it. This cell was quenched with the gradient, and the glasses in the method's own check against measurements with the direct forces. The optical permittivity is from r²SCAN in VASP.", "check_against_measurements": {"summary": "Barriers for holes were compared with 18 photoemission values from three groups, mostly of simple oxides on GaN. A change of insulator within one group's values was 0.63 eV off, against 1.03 eV for predicting no change, but among the metal oxides alone it was hardly better than predicting no change. Barriers for electrons failed the same check (1.6 eV off, no better than no change), and oxynitrides, the interface's own dipole and the other properties are unchecked.", "properties": {"barrier for holes": {"bar": "missed, with an error in a change of 0.63 eV, where 0.5 was allowed and predicting no change gives 1.03", "least_change_taken_as_resolved": "0.65 eV"}}, "failed": {"barrier for electrons": "an error in a change of 1.63 eV, against a bar of 0.50 and 1.60 for predicting no change"}}, "known_limit": "Against 12 measured cases on GaN and SiC, ten of this method's conduction edges were within about 0.8 eV, as often high as low. MgO's was about 3 eV too low, and that of an oxide of Al and Ti 1.5 eV too high. So a change in the barrier for electrons between insulators was no better than predicting none.", "caveats": ["By our own rule, a cell is partly crystallised if its cations' strongest Bragg peak is over half a perfect crystal's. Glassy ones have 0.15 to 0.4 of it, and some lie between.", "The hybrid's gaps of these glasses can miss those of real films by about 2 eV either way. Silica's is 9.9 eV against a measured 8.9 (Afanas'ev and Stesmans, 2000), and MgO's barriers on GaN are 2.3 eV for holes and 0.1 for electrons, against a measured 1.2 and 2.8 (Supardan and colleagues, 2019)."], "quench_ps": 13.8, "partly_crystallised": false, "density_g_cm3": 4.06, "optical_permittivity_zz": 3.989, "gap_ev": {"r2scan": 3.587, "hse06": 4.635, "dielectric_dependent_pbe0": 5.334, "dielectric_dependent_pbe0_with_vibrations": 5.372}, "cations": {"Nb": {"anions_around": 5.208, "median_bond_angstrom": 1.932}, "Y": {"anions_around": 6.667, "median_bond_angstrom": 2.32}}, "largest_force_left_ev_angstrom": 0.045, "structure_from_learned_potential": {"lattice_angstrom": [[11.679, 0.0, 0.0], [0.0, 11.679, 0.0], [0.0, 0.0, 11.679]], "sites_fractional": [["Nb", 0.2525, 0.7425, 0.2794], ["O", 0.4893, 0.8053, 0.4708], ["O", 0.0835, 0.8939, 0.6432], ["O", 0.5461, 0.1932, 0.6393], ["Nb", 0.4663, 0.4742, 0.5026], ["Nb", 0.9763, 0.8987, 0.1995], ["Y", 0.6933, 0.2411, 0.4519], ["Nb", 0.6283, 0.173, 0.1192], ["O", 0.9904, 0.3663, 0.643], ["O", 0.9648, 0.15, 0.9905], ["O", 0.3936, 0.6872, 0.2934], ["Nb", 0.8117, 0.4108, 0.9897], ["O", 0.4728, 0.2155, 0.0859], ["O", 0.2198, 0.6464, 0.1362], ["O", 0.1354, 0.3437, 0.0079], ["Y", 0.7583, 0.6224, 0.54], ["Nb", 0.524, 0.3373, 0.7903], ["O", 0.3906, 0.2692, 0.8648], ["Nb", 0.2542, 0.0296, 0.1367], ["O", 0.5337, 0.4544, 0.884], ["O", 0.2044, 0.8325, 0.9214], ["O", 0.3521, 0.442, 0.3855], ["O", 0.1678, 0.3721, 0.5006], ["O", 0.6178, 0.7932, 0.9744], ["O", 0.3853, 0.9835, 0.0286], ["Nb", 0.3524, 0.8676, 0.5361], ["O", 0.76, 0.4156, 0.5445], ["O", 0.181, 0.6193, 0.3799], ["Y", 0.5553, 0.6027, 0.9996], ["Nb", 0.1775, 0.4651, 0.3693], ["Nb", 0.9922, 0.7784, 0.6795], ["O", 0.1665, 0.5792, 0.9462], ["O", 0.8269, 0.8275, 0.2077], ["O", 0.5793, 0.1767, 0.8557], ["Nb", 0.3984, 0.1353, 0.5876], ["Nb", 0.53, 0.8824, 0.0614], ["O", 0.2796, 0.009, 0.5892], ["Nb", 0.4358, 0.124, 0.9285], ["O", 0.3986, 0.1763, 0.4409], ["O", 0.2111, 0.408, 0.2212], ["Nb", 0.2707, 0.7075, 0.9802], ["O", 0.9117, 0.8566, 0.8022], ["O", 0.4164, 0.7487, 0.0444], ["O", 0.112, 0.6666, 0.7059], ["O", 0.5727, 0.5858, 0.4729], ["O", 0.0119, 0.4584, 0.3484], ["Nb", 0.8649, 0.4593, 0.2867], ["O", 0.939, 0.9124, 0.0342], ["O", 0.7834, 0.5781, 0.3497], ["O", 0.3409, 0.587, 0.5764], ["O", 0.0741, 0.0311, 0.8481], ["O", 0.8041, 0.3225, 0.3234], ["Y", 0.5853, 0.6885, 0.3046], ["O", 0.717, 0.2873, 0.0487], ["O", 0.9061, 0.9892, 0.3203], ["Nb", 0.216, 0.4766, 0.0645], ["Nb", 0.1512, 0.3389, 0.6615], ["O", 0.0727, 0.7907, 0.2478], ["O", 0.4816, 0.9824, 0.5683], ["O", 0.2865, 0.8804, 0.1962], ["O", 0.8958, 0.3742, 0.8639], ["O", 0.7327, 0.5347, 0.9558], ["O", 0.6868, 0.0297, 0.4302], ["O", 0.2511, 0.8366, 0.4203], ["O", 0.7272, 0.0559, 0.1816], ["O", 0.894, 0.4582, 0.1248], ["Nb", 0.6995, 0.1344, 0.7297], ["O", 0.8023, 0.078, 0.8454], ["Nb", 0.9287, 0.9896, 0.8981], ["Nb", 0.1016, 0.2011, 0.9393], ["O", 0.7055, 0.8141, 0.4053], ["Nb", 0.6259, 0.8908, 0.5361], ["O", 0.9082, 0.7393, 0.5568], ["Nb", 0.7504, 0.9446, 0.2987], ["O", 0.2388, 0.1255, 0.9904], ["O", 0.582, 0.0374, 0.0153], ["O", 0.3637, 0.4839, 0.0393], ["Y", 0.4188, 0.2801, 0.2845], ["O", 0.5959, 0.2156, 0.2694], ["O", 0.3546, 0.6483, 0.8439], ["Y", 0.2233, 0.9517, 0.767], ["O", 0.2194, 0.4613, 0.7329], ["O", 0.0971, 0.0163, 0.1618], ["O", 0.7915, 0.1994, 0.6189], ["O", 0.384, 0.0459, 0.8001], ["O", 0.5851, 0.8683, 0.21], ["O", 0.3082, 0.7948, 0.6731], ["O", 0.5933, 0.5783, 0.1674], ["Nb", 0.2676, 0.6205, 0.7096], ["O", 0.6657, 0.7699, 0.6227], ["O", 0.5436, 0.3531, 0.435], ["Nb", 0.833, 0.3973, 0.6865], ["O", 0.2815, 0.2351, 0.643], ["O", 0.3029, 0.1359, 0.2349], ["O", 0.6781, 0.9942, 0.664], ["O", 0.1069, 0.2404, 0.7861], ["O", 0.4744, 0.4184, 0.6552], ["O", 0.8323, 0.5511, 0.7032], ["O", 0.6941, 0.3289, 0.7654]]}, "structure_after_r2scan": {"lattice_angstrom": [[11.701, -0.016, -0.026], [-0.016, 11.5, -0.038], [-0.026, -0.038, 11.756]], "sites_fractional": [["Nb", 0.2523, 0.7436, 0.2784], ["O", 0.4863, 0.8069, 0.4724], ["O", 0.0772, 0.8915, 0.6484], ["O", 0.5545, 0.1952, 0.6332], ["Nb", 0.4603, 0.4761, 0.5018], ["Nb", 0.9742, 0.8991, 0.2037], ["Y", 0.6908, 0.2428, 0.4572], ["Nb", 0.6326, 0.1738, 0.1225], ["O", 0.9935, 0.3634, 0.6474], ["O", 0.9634, 0.1527, 0.9883], ["O", 0.3929, 0.6867, 0.2927], ["Nb", 0.8156, 0.4091, 0.9877], ["O", 0.4776, 0.217, 0.089], ["O", 0.2202, 0.6519, 0.1313], ["O", 0.1363, 0.3461, 0.9915], ["Y", 0.7569, 0.6218, 0.5374], ["Nb", 0.5258, 0.3399, 0.7874], ["O", 0.3943, 0.271, 0.8663], ["Nb", 0.2506, 0.0327, 0.1337], ["O", 0.5332, 0.4611, 0.8778], ["O", 0.2097, 0.8421, 0.9219], ["O", 0.3463, 0.4369, 0.3826], ["O", 0.1628, 0.3711, 0.4989], ["O", 0.6241, 0.7949, 0.9821], ["O", 0.39, 0.9903, 0.0364], ["Nb", 0.3501, 0.8678, 0.5387], ["O", 0.7582, 0.4169, 0.5491], ["O", 0.1808, 0.6195, 0.378], ["Y", 0.5584, 0.6039, 0.0002], ["Nb", 0.1729, 0.4635, 0.3661], ["Nb", 0.9861, 0.7731, 0.6813], ["O", 0.1685, 0.5852, 0.942], ["O", 0.8247, 0.8232, 0.2151], ["O", 0.5803, 0.1766, 0.8517], ["Nb", 0.4068, 0.1357, 0.5805], ["Nb", 0.5337, 0.8849, 0.0662], ["O", 0.2805, 0.0138, 0.5896], ["Nb", 0.4405, 0.1246, 0.9289], ["O", 0.412, 0.1591, 0.4315], ["O", 0.1963, 0.4159, 0.2142], ["Nb", 0.2741, 0.7144, 0.98], ["O", 0.9078, 0.8498, 0.8066], ["O", 0.4211, 0.7514, 0.0436], ["O", 0.109, 0.6622, 0.7043], ["O", 0.5682, 0.5861, 0.472], ["O", 0.0062, 0.4618, 0.3523], ["Nb", 0.8621, 0.4578, 0.2862], ["O", 0.9295, 0.9104, 0.0405], ["O", 0.7769, 0.5759, 0.3488], ["O", 0.3358, 0.5863, 0.576], ["O", 0.0658, 0.0235, 0.8522], ["O", 0.8038, 0.3197, 0.3272], ["Y", 0.585, 0.6851, 0.3032], ["O", 0.7201, 0.2868, 0.0474], ["O", 0.9057, 0.9904, 0.3247], ["Nb", 0.2138, 0.4787, 0.0584], ["Nb", 0.1552, 0.3343, 0.6572], ["O", 0.0712, 0.7906, 0.2506], ["O", 0.4816, 0.9775, 0.584], ["O", 0.2836, 0.8806, 0.1922], ["O", 0.9009, 0.3734, 0.8622], ["O", 0.7353, 0.5337, 0.9546], ["O", 0.6848, 0.0288, 0.4337], ["O", 0.2535, 0.8407, 0.4185], ["O", 0.7277, 0.0527, 0.1852], ["O", 0.8937, 0.4549, 0.1253], ["Nb", 0.7031, 0.1366, 0.7305], ["O", 0.7997, 0.0774, 0.848], ["Nb", 0.9216, 0.984, 0.903], ["Nb", 0.0982, 0.1994, 0.9297], ["O", 0.7035, 0.8101, 0.4096], ["Nb", 0.6249, 0.8887, 0.5401], ["O", 0.9049, 0.7422, 0.555], ["Nb", 0.7503, 0.9428, 0.3038], ["O", 0.2317, 0.1233, 0.9875], ["O", 0.5874, 0.0396, 0.0151], ["O", 0.3622, 0.484, 0.0397], ["Y", 0.4235, 0.2783, 0.2835], ["O", 0.6004, 0.2161, 0.2714], ["O", 0.3535, 0.6517, 0.8424], ["Y", 0.2174, 0.959, 0.7648], ["O", 0.2197, 0.4572, 0.7336], ["O", 0.0943, 0.0146, 0.1607], ["O", 0.7978, 0.2031, 0.6239], ["O", 0.385, 0.0401, 0.8083], ["O", 0.5841, 0.8695, 0.2155], ["O", 0.3006, 0.7962, 0.6738], ["O", 0.5924, 0.573, 0.1664], ["Nb", 0.2647, 0.6209, 0.7105], ["O", 0.6629, 0.7661, 0.6257], ["O", 0.5389, 0.3529, 0.4347], ["Nb", 0.8384, 0.399, 0.6881], ["O", 0.2979, 0.2446, 0.6324], ["O", 0.2962, 0.1428, 0.2314], ["O", 0.6823, 0.9948, 0.663], ["O", 0.1213, 0.2195, 0.772], ["O", 0.4786, 0.4212, 0.6524], ["O", 0.8433, 0.5562, 0.7003], ["O", 0.6966, 0.3322, 0.7689]]}, "run_times": ["r²SCAN and HSE06 on the channel's crystal in our DFT code (8 atoms): 8 s on 16 vCPUs (Intel Xeon).", "melt and quench of the insulator on the channel with PET-MAD, 10 runs (279 atoms): 1,115 to 1,796 s each on 16 vCPUs (AMD EPYC).", "r²SCAN relaxation of the stack in our DFT code, 10 runs (375 atoms): 280 to 901 s each on 16 vCPUs (Intel Xeon).", "melt, quench and vibrations of the glass with PET-MAD, on its energy's gradient, 6 runs (99 atoms): 3,350 to 3,581 s each on 4 vCPUs (AMD EPYC).", "r²SCAN relaxation of the glass in our DFT code, 6 runs (99 atoms): 157 to 786 s each on 16 vCPUs (AMD EPYC, Intel Xeon).", "levels of the glass in our DFT code, once with HSE06 and twice with dielectric-dependent PBE0, 6 runs (99 atoms): 423 to 667 s each on 16 vCPUs (Intel Xeon)."]}